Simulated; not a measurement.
{"formula": "Sn2O(CN2)", "space_group": "Pccn", "property": "point defect", "of": {"defect": "interstitial H"}, "method": {"name": "r²SCAN supercell at one k-point, searched from several starting structures in PBEsol, corrected for its size, and set against HSE06's band edges", "program": "VASP 6.6.1, with our DFT code for the band edges and the permittivity, and pydefect 0.10.1 for the correction", "known_error": "Hydrogen's levels were 0.07 eV from measured ones on average in eight semiconductors; formation energies were 0.5 eV off for Schottky and Frenkel pairs, nearly all in halides, and a like calculation of neutral oxygen vacancies was 0.8 eV off."}, "notes": ["Charges from +1 to −1 were calculated, in a supercell of 96 atoms whose images lie 11.1 Å apart. There, at one mean-value k-point, away from Γ, VASP relaxed twelve defect structures with PBEsol, and then, with r²SCAN, the best at each charge that the defect held. A relaxation stops, often at its first step in the second functional, once it is predicted to gain under 4 meV more in the first or 8 meV in the second, and that gain is counted. One that runs out of steps may have up to 50 meV left. The size correction (after Kumagai and Oba) uses a static permittivity of 12 to 69 by axis.", "H₂ is taken as no richer than at 1000 K and 1 bar, and all else is at 0 K. Steam and hydrogen's other gaseous compounds are counted only as solids at 0 K, so in a crystal that hydrogen reduces easily the true formation energy is higher.", "Only its likeliest places were calculated, so a lower one may have been missed. Only the nearest neighbours are listed, so longer bonds may be left out.", "The remaining notes are on the crystal's structure and ground state.", "The gap in r²SCAN is typically 20 to 30% too narrow, by our tests."], "structure": {"cell": {"a": 5.46, "b": 13.506, "c": 5.561}, "sites": [["Sn", "8e", 0.0476, 0.1505, 0.4651], ["C", "4a", 0, 0, 0], ["O", "4c", 0.25, 0.25, 0.2504], ["N", "8e", 0.1231, 0.0665, 0.0874]], "relaxed_in": "r²SCAN", "starting_structure": "a calculated one from the Materials Cloud three-dimensional crystals database, as copied in the data set Massive Atomic Diversity"}, "values": {"host_band_gap_eV": 2.0, "stable_charges": [1, -1], "transition_levels": [{"charges": "+1/-1", "above_valence_band_eV": 1.07, "below_conduction_band_eV": 0.93}], "formation_energy_with_fermi_level_at_valence_band_top_eV": {"+1": 0.5, "0": 2.06, "-1": 2.64}, "formation_energy_with_fermi_level_in_mid_gap_eV": 1.5, "growth_for_these_energies": {"favours_the_defect": "most", "chemical_potentials_from_elements_at_0_K_eV": {"H": -0.71}, "in_equilibrium_with": ["H₂ gas at 1000 K and 1 bar"]}, "capture_of_a_carrier": {"charge_before": 0, "captures": "electron", "zero_phonon_line_eV": 1.42, "relaxation_energy_eV": 0.76, "mean_phonon_energy_meV": 56, "huang_rhys_factor": 13.5, "classical_barrier_to_nonradiative_capture_eV": 0.15, "emission_peak_if_radiative_eV": 0.66, "emission_width_at_300_K_eV": 0.54}}, "ground_state": {"method": "r²SCAN", "program": "our DFT code", "energy_above_hull_meV_per_atom": 78, "magnetic_order": "none"}, "notes_on_the_results": {"notes": ["Aligned by the mean electrostatic potential, HSE06's valence-band top lies 0.24 eV below r²SCAN's, and its conduction-band bottom 0.19 eV above r²SCAN's, whose gap is 1.56 eV with the supercell's settings. These values leave out spin–orbit coupling, which hardly changes the ground state's gap. Unless it is said below, a deep level stays put while those edges move, so its depth changes by that edge's shift.", "The level (+1/−1) takes more than one electron at once (negative U), and there the charge 0 lies 0.49 eV higher.", "At a charge of +1, it has 1 N at 1.02 Å. At a charge of −1, it has 2 Sn at 2.07 Å.", "At a charge of 0 the defect can capture an electron from the conduction-band bottom, which frees 1.42 eV. The atoms then move, by 3.7 amu^½ Å in mass-weighted distance, and give 0.76 eV to phonons, so the emission peaks at 0.66 eV. Of that relaxation, 0.22 eV is the correction for the cell's size, mostly for the ions' polarisation beyond it. The motion and its forces are only those within the cell. By the forces that set off that motion, the phonons' mean energy is 56 meV, and so the Huang–Rhys factor is 13. That makes the band 0.48 eV wide at half its height in the cold, and 0.54 eV at 300 K. The two states' parabolas cross 0.15 eV up, which is the classical barrier to capture without light. Any error in HSE06's gap passes into these energies. This capture is at the level (0/−1), 0.57 eV above the valence-band top and 1.42 eV below the conduction-band bottom. That isn't among the levels above, since the state at a charge of 0 misses being stable by 0.49 eV where it comes nearest. In that state, with one unpaired electron and 59% of the atoms' spin on two Sn and one H, it has 2 Sn at 2.07 Å. Stiff modes rule the phonons' mean energy, so the Huang–Rhys factor is a lower bound. In our tests in GaN, this method's emission peaks were 0.15 to 0.9 eV too low."]}, "run_times": {"this_property": ["Our DFT code, r²SCAN single point (24 atoms, 24 k-points): 17 s on 4 vCPUs (AMD EPYC).", "Our DFT code, HSE06 single point with band energies (24 atoms, 24 k-points, bands at 3 k-points): 3.6 min on 16 vCPUs (AMD EPYC).", "Our DFT code, r²SCAN single point with band energies (24 atoms, 64 k-points, bands at 4 k-points): 27 s on 4 vCPUs (AMD EPYC).", "Our DFT code, r²SCAN DFPT Γ-point phonons, permittivity and Born charges with their ground state (24 atoms, 40 k-points, further k-points of its own for the field's response): 1.8 min on 16 vCPUs (AMD EPYC).", "Our DFT code, r²SCAN DFPT Γ-point phonons with their ground state (24 atoms, 168 k-points): 3.5 min on 16 vCPUs (AMD EPYC).", "pydefect, finite-size charge corrections, 16 runs: 2 to 3 s each on 4 vCPUs, summing to 39 s.", "Its runs, timed or not, include those on the perfect crystal, and any on an element, but not those behind its hull of competing phases."]}}